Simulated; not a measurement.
{"formula": "Zn0.625Ni0.375O", "space_group": "P6_3mc", "property": "random alloy", "of": {"alloy": "Zn1-xNixO", "x": 0.375}, "method": {"name": "r²SCAN on a special quasirandom cell of 64 atoms, at 0 K and without the entropy of mixing; the gap is HSE06's without spin–orbit coupling, from that cell's highest filled level to its lowest empty one", "program": "The DFT code, and icet 4.0 for the arrangement", "known_error": "In our tests on 44 magnetic insulators of 3d metals, HSE06 missed the measured gap, mostly an edge of absorption, by 0.7 eV on average, and was usually too wide."}, "notes": ["Those differ slightly, which adds to the error of any difference between the runs, and can by itself fail a check.", "The gap is that of one small arrangement, whose outermost levels may lie on a few atoms, so it can differ in a larger cell.", "The cell's spins were started in the antiferromagnetic order that was found for NiO. No other start was tried, so a lower state may exist, and a real alloy's spins may be disordered. The mixing energy is taken from each end member's own lowest state, which for ZnO has no moments.", "Without a U, r²SCAN's gap in a compound with moments on an open d shell can be several times too narrow, or missing.", "HSE06 can hold up the moments of an open d shell, and open a false gap in a compound that is really a metal, or make a real gap far too wide.", "r²SCAN can choose the wrong magnetic order for an end member, or give one to a crystal that really has none.", "The distances are means over each shared site's 4 nearest atoms.", "The formation energy is relative to hcp Zn, ferromagnetic fcc Ni and O₂ molecules.", "Our list of phases has no other structure of this formula, so none was compared."], "values": {"band_gap_eV": 2.08, "mixing_energy_meV_per_atom": 103.5, "interaction_parameter_eV_per_shared_site": 0.883, "formation_energy_eV_per_atom": -1.333, "net_spin_moment_μB_per_atom": 0.0, "mean_sizes_of_spin_moments_in_atomic_spheres_μB": {"Ni": 1.56, "O": 0.05}, "density_g_per_cm3": 5.67, "volume_Å3_per_atom": 11.56, "volume_above_vegards_law_percent": 7.2, "mean_nearest_neighbour_distances_Å": {"Zn–O": 1.97, "Ni–O": 1.97}}, "structure": {"cell": {"a": 3.273, "c": 4.992}, "sites": [[{"Zn": 0.625, "Ni": 0.375}, "2b", "1/3", "2/3", 0], ["O", "2b", "1/3", "2/3", 0.3984]], "relaxed_in": "r²SCAN", "starting_structure": "one between the relaxed ZnO and NiO, both begun in the structure of ZnO, which is a measured one from the Crystallography Open Database"}, "ground_state": {"method": "r²SCAN", "program": "dft", "energy_above_hull_meV_per_atom": 127}, "notes_on_the_results": {"notes": ["NiO relaxes far from this structure, into space group Fm-3m, and the mixing energy and Vegard's law are taken from that form.", "Among measured and predicted phases the hull is of ZnO (P6_3mc) and another form of NiO (Fm-3m), and lies 24 meV per atom below those end members.", "The search for the arrangement kept half of the Ni atoms on the sites of each direction of spin, as a random alloy has them on average.", "The structure is the supercell's average, in ZnO's symmetry, and the atoms lie up to 0.29 Å from its sites. A learned potential took the relaxation's first steps, and DFT finished it."]}, "run_times": {"this_property": ["r²SCAN single point, 56 runs: from 4 s (4 atoms, 567 k-points, light settings) to 24 s (8 atoms, 240 k-points, spin-polarised, light settings) on 4 vCPUs, summing to 11 min.", "r²SCAN single point, 22 runs (spin-polarised): from 7 s (16 atoms, 288 k-points, light settings) to 12 min (64 atoms, 72 k-points) on 16 vCPUs, summing to 17 min.", "r²SCAN relaxation, 9 runs (4 atoms): from 5 s (245 k-points, 4 steps) to 22 s (490 k-points, spin-polarised, 4 steps) on 4 vCPUs, summing to 2.2 min.", "r²SCAN relaxation, 34 runs (spin-polarised): from 6 s (8 atoms, 128 k-points, 4 steps) to 3.1 min (16 atoms, 144 k-points, 30 steps) on 16 vCPUs, summing to 17 min.", "r²SCAN single point with band energies, 7 runs: from 4 s (4 atoms, 245 k-points, bands at 3 k-points) to 17 s (8 atoms, 600 k-points, bands at 90 k-points, spin-polarised) on 4 vCPUs, summing to 69 s.", "r²SCAN single point with band energies, 2 runs (64 atoms, 72 k-points, spin-polarised): 6.2 min (bands at 7 k-points) and 34 min (bands at 139 k-points) on 16 vCPUs (Intel Xeon).", "The learned potential PET-OMat, first guess at the structure, which DFT may not use (4 atoms): 11 s on 4 vCPUs (AMD EPYC).", "r²SCAN single point, 2 runs (4 atoms, 567 k-points, spin-polarised, light settings): 15 s to 1.7 min each on 4 vCPUs (AMD EPYC).", "The learned potential PET-OMat, relaxations of the shaken end members, with the choice of their supercell (64 atoms): 25 s on 4 vCPUs (Intel Xeon).", "icet and the learned potential PET-OMat, search for a special quasirandom structure, and its relaxation to start DFT from, 2 runs (64 atoms): 37 to 57 s each on 4 vCPUs.", "r²SCAN relaxation, unconverged, 3 runs (64 atoms, 12 k-points, spin-polarised, 6 steps): 3.2 to 9.4 min each on 16 vCPUs (Intel Xeon), summing to 17 min.", "HSE06 single point (64 atoms, 8 k-points, spin-polarised): 13 min on 32 vCPUs (Intel Xeon).", "Together these used 33 vCPU-hours.", "Its runs, timed or not, include those on its pure end members."]}}